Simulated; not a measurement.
{"formula": "V12Sn3P", "space_group": "Pmmm", "property": "Mössbauer parameters", "of": {"nucleus": "119Sn"}, "method": {"name": "r²SCAN", "program": "dft", "known_error": "In our tests its isomer shifts missed 27 measured ones by 0.12 mm/s on average, and its splittings were typically a quarter off, and too large for tin(II)."}, "notes": ["The parameters are for atoms at rest. Velocities are for the γ ray of 23.87 keV. The splitting has the sign of eQVzz, for the excited level's tabulated quadrupole moment Q of −132 mb (Stone, IAEA, INDC(NDS)-0833, 2021). A site's number counts its element's sites in the structure's order.", "The hyperfine field rests on the calculated magnetic order, leaves out its orbital and dipolar parts, and isn't given as a value. At Sb in Pd₂MnSb it was 15% too large (Phys. Rev. C 13, OSTI 7362589).", "The isomer shift is against CaSnO₃ or SnO₂, from the density at the nucleus by a straight line that is fitted to the measured shifts of 27 sites. How well it ranks similar crystals hasn't been tested.", "Spin–orbit coupling is left out, which can move the gradients at and beside Sn. In our tests it moved some heavy elements' by next to nothing, and Bi's in Bi₂Se₃ by over half.", "The gradients are those of the magnetic state, whose order, uneven filling of the orbitals or slight distortion can give a site a gradient or an asymmetry that the structure's symmetry forbids.", "The remaining notes are on the crystal's structure and ground state.", "r²SCAN can give a metal moments that are too large, or that the real one lacks, and can choose the wrong order."], "caution": "The crystal's structure or ground state is in some doubt; see the notes after the results.", "values": {"sites": {"Sn1": {"isomer_shift_mm_per_s": 1.46, "quadrupole_splitting_mm_per_s": -0.64, "Vzz_1e21_V_per_m2": 7.55, "asymmetry": 0.32, "Vzz_axis": "at 71° to its shortest bond (to V)", "contact_hyperfine_field_T": null}, "Sn2": {"isomer_shift_mm_per_s": 1.44, "quadrupole_splitting_mm_per_s": -0.11, "Vzz_1e21_V_per_m2": 1.34, "asymmetry": 0.46, "Vzz_axis": "towards a neighbouring V", "contact_hyperfine_field_T": null}}, "mean_isomer_shift_mm_per_s": 1.44}, "structure": {"cell": {"a": 4.865, "b": 4.875, "c": 9.814}, "sites": [["V", "2m", 0, 0.2465, 0], ["V", "2n", 0, 0.2664, 0.5], ["V", "2s", 0.5, 0, 0.1259], ["V", "2s", 0.5, 0, 0.3844], ["V", "4x", 0.2621, 0.5, 0.2688], ["Sn", "1f", 0.5, 0.5, 0], ["Sn", "2q", 0, 0, 0.2535], ["P", "1h", 0.5, 0.5, 0.5]], "relaxed_in": "r²SCAN", "starting_structure": "a calculated one, made by putting other elements into a structure from the Materials Project or the Crystallography Open Database and relaxing it with the learned potential PET-OMat"}, "ground_state": {"method": "r²SCAN", "program": "dft", "energy_above_hull_meV_per_atom": 61, "magnetic_order": "antiferromagnetic"}, "notes_on_the_results": {"notes": ["At Sn1 the calculation gives a contact hyperfine field of zero.", "At Sn2 the calculation gives a contact hyperfine field of size 7.4 T.", "By Löwdin's projections, Sn1's valence shell holds 1.33 s and 3.42 p electrons, of which the p orbital along the axis of Vzz holds 1.12 electrons, and the two across it 1.15 each on average; Sn2's valence shell holds 1.31 s and 3.42 p electrons, of which the p orbital along the axis of Vzz holds 1.14 electrons, and the two across it 1.14 each on average. These counts move charge from anions to cations, so they compare only between sites with like neighbours, and to about 0.03 electron. In our tests an imbalance of under 0.2 electron followed the gradient poorly. In a few test crystals an s electron was worth about +3.6 mm/s of shift, and a p electron −0.4.", "The remaining notes are on the crystal's structure and ground state.", "In its magnetic order, a distortion strains the crystal by up to 0.7% and shifts atoms by up to 0.07 Å, which is averaged out in the structure that is given."]}, "run_times": {"this_property": ["r²SCAN single point with electric field gradients, 2 runs (16 atoms, spin-polarised): 5.3 min (384 k-points) and 12 min (800 k-points) on 16 vCPUs (AMD EPYC).", "r²SCAN single point (16 atoms, 392 k-points, spin-polarised): 5.8 min on 16 vCPUs (AMD EPYC).", "Together these used 6.1 vCPU-hours."]}}